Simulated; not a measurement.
{"formula": "C14H32Br6P2Se", "space_group": "P-1", "property": "Bader charges", "method": {"name": "r²SCAN+rVV10, with Bader's analysis of the density", "program": "our DFT code", "known_error": "In our tests on over 100 crystals, our DFT code's and VASP's mean charges of an element differed by 0.01 e in the median, and by about 0.3 e at most, in perchlorates, where our DFT code's match a calculation with all the electrons."}, "notes": ["Sites are numbered by element in the order of the structure's list, and are given only where an element's atoms differ by 0.05 e or more.", "A Bader charge is not an oxidation state: in a salt it's usually smaller, and in an alloy it also counts how the atoms share the space.", "Our own script averages the atoms' charges, and gives any maximum of the density on a bond between two like atoms of a non-metal or metalloid to those atoms.", "The remaining notes are on the crystal's structure and ground state.", "In a crystal of molecules, the gap in r²SCAN+rVV10 was typically 35 to 45% narrower than by G₀W₀ in our tests."], "structure": {"cell": {"a": 7.817, "b": 8.636, "c": 9.919, "alpha": 109.51, "beta": 91.34, "gamma": 103.74}, "sites": [["C", "2i", 0.0884, 0.3095, 0.6487], ["C", "2i", 0.2873, 0.3627, 0.6376], ["C", "2i", 0.3174, 0.975, 0.6263], ["C", "2i", 0.3248, 0.1101, 0.7738], ["C", "2i", 0.3484, 0.5476, 0.6454], ["C", "2i", 0.4146, 0.4765, 0.9501], ["C", "2i", 0.4249, 0.0777, 0.8912], ["H", "2i", 0.0203, 0.3354, 0.5643], ["H", "2i", 0.0393, 0.1745, 0.6322], ["H", "2i", 0.0559, 0.3836, 0.7531], ["H", "2i", 0.1891, 0.1106, 0.8012], ["H", "2i", 0.2361, 0.8546, 0.629], ["H", "2i", 0.2579, 0.0012, 0.5382], ["H", "2i", 0.2913, 0.5551, 0.547], ["H", "2i", 0.3173, 0.2793, 0.5353], ["H", "2i", 0.299, 0.6309, 0.7363], ["H", "2i", 0.2982, 0.4182, 0.9933], ["H", "2i", 0.3638, 0.948, 0.8861], ["H", "2i", 0.3867, 0.588, 0.9346], ["H", "2i", 0.4121, 0.1606, 0.9989], ["H", "2i", 0.4501, 0.9605, 0.6042], ["H", "2i", 0.4353, 0.9108, 0.1244], ["H", "2i", 0.4923, 0.5947, 0.6535], ["P", "2i", 0.4117, 0.3222, 0.7726], ["Se", "1a", 0, 0, 0], ["Br", "2i", 0.0538, 0.7063, 0.9741], ["Br", "2i", 0.1664, 0.1269, 0.2614], ["Br", "2i", 0.3189, 0.6493, 0.2807]], "relaxed_in": "r²SCAN+rVV10", "starting_structure": "a measured one from the Crystallography Open Database"}, "values": {"mean_charges_e": {"C": -0.29, "H": 0.05, "P": 2.28, "Se": 0.38, "Br": -0.44}, "charges_of_unlike_sites_e": {"C1": -0.04, "C2": -0.59, "C3": -0.03, "C4": -0.63, "C5": -0.04, "C6": -0.66, "C7": -0.03, "H1": 0.03, "H2": 0.04, "H3": 0.05, "H4": 0.1, "H5": 0.04, "H6": 0.02, "H7": 0.03, "H8": 0.08, "H9": 0.04, "H10": 0.13, "H11": 0.05, "H12": 0.1, "H13": 0.02, "H14": 0.03, "H15": 0.05, "H16": 0.04, "Br1": -0.49, "Br2": -0.51, "Br3": -0.32}, "mean_basin_volumes_Å3": {"C": 9.6, "H": 6.4, "P": 7.8, "Se": 22.9, "Br": 37.5}}, "ground_state": {"method": "r²SCAN+rVV10", "program": "our DFT code", "energy_above_hull_meV_per_atom": 25, "magnetic_order": "none"}, "run_times": {"this_property": ["Our DFT code, r²SCAN+rVV10 single point with Bader charges (55 atoms, 72 k-points): 33 s on 16 vCPUs (AMD EPYC)."]}}